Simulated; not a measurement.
{"what": "The least recoil energy that knocks Si off a surface, as in sputtering and in the ion step of plasma atomic layer etching", "surface": "α-quartz SiO₂(0001) with 9.7 geminal silanols per nm², then modified (OH replaced by Cl: 5 in the cell, or 3.5 per nm²)", "kick": "It's given to the Si atom, and not to the ligands that hang on it, along the outward normal.", "series": "Other records change the material, its ending, the modifier, its coverage, the kicked atoms or the angle.", "method": "Born–Oppenheimer molecular dynamics in plane-wave PAW DFT, with r²SCAN in VASP, a cutoff of 400 eV and no dipole correction. It has Γ alone, Gaussian smearing of 0.08 eV, whose free energy it follows, and the PAW files Cl, H, O and Si.", "search": "The kicked atoms are given one common velocity, and the rest start still, at 0 K. Velocity Verlet moves them on VASP's forces, with no thermostat and a time step that keeps each move under about 0.1 Å. As bonds stretch, the electrons are solved again from spin-polarised starts, and a lower state is taken. A trial near the threshold then goes back to about where that state became the lower. The energy that it still gains is added to the outward motion of the kicked atoms and their ligands. A trial ends once the leading atom has turned back, or has come clear, with whatever it carries, by 2.5 Å more than the covalent radii's sum and at least 4 Å, or by 0.8 Å less once it's over the whole slab and pulled by under 0.2 eV/Å. One that does neither in 1.6 ps or 700 steps, or that nears the slab's next image, counts as not leaving. One that is clear counts as leaving if it has energy to spare. That is its kinetic energy along the normal, less the binding that remains and the numerical drift of the total energy, of which a hot molecule, or one with atoms that weren't kicked, is charged only its rise's share. The binding comes from the slab and the fragment calculated apart, each neutral and as it stands. Kicks are tried until one that takes it off and one that doesn't lie within 6%. That assumes that a stronger kick never does less, which can fail where the atom runs into others or can take them with it.", "limits": "This is one site and one direction, and counts only the first flight. What leaves is taken to be neutral, and the electrons stay in their lowest state that was found. Their total spin is free to change, which a real flight may be too quick for, and would then cost more. There are no vibrations, which would spread the threshold, and no spin–orbit coupling, which would lower it for a heavy open-shell atom. It isn't the ion energy at which sputtering begins, since an ion passes on only part of its energy, and that has to be turned outwards.", "check_against_measurements": "Three thresholds in r²SCAN were checked against electron-beam damage. A threshold's largest part is the energy to free an atom, which was checked by 24 elements' cohesive energies, without zero-point or spin–orbit terms. In r²SCAN those are a mean of 0.36 eV (6%) off, and the differences between elements 0.51 eV (25%), of which 94% have the right sign. The three thresholds meet the marks that were set beforehand, and those differences miss theirs, of 20%. Neither check has a surface of this sort, so it's unchecked.", "slab": "Cl₅H₂₃O₇₉Si₃₅, over 144 Å². The slab was cut from the bulk crystal, with five planes of Si. Its lowest layers are held at the bulk's places, and their cut bonds are capped with OH. Its top was annealed with the learned potential PET-MAD-S 1.6, and r²SCAN+rVV10 then chose among several forms. The modified layer is the lowest, in r²SCAN+rVV10 in our DFT code, of those that learned potentials proposed after 4,465 trial structures. A plasma leaves a layer that is less ordered, and often thicker. Its lattice is r²SCAN+rVV10's, from our DFT code. Its free atoms were relaxed in r²SCAN in VASP, to a largest force of 0.04 eV/Å.", "threshold_in_r²SCAN": {"no_threshold": "The search was stopped unfinished, for want of computing time. A kick of 18.25 eV took the Si off, as SiO(ClH). One of 17.3 eV didn't."}, "the_kicked_atoms": {"about": "In r²SCAN, before the kick. Bonds are judged by distance, up to 1.25 times the covalent radii's sum, but none is counted between a compound's cations, and only one for an H on a non-metal. Bader's charges scatter by about 0.1 e between like atoms.", "kicked_mass_Da": 28.1, "depth_of_the_Si_under_the_highest_atom_Å": 1.78, "bonds_to_the_rest_Å": {"Si–O": [1.61, 1.62, 1.62], "Si–Cl": [2.01]}, "in_the_way": "Going straight, a kicked Si would pass 1.31 Å from O 122. They're 1.62 Å apart at rest, and their covalent radii sum to 1.77. That atom is carried off too.", "Bader_charges_e": {"the_kicked_Si": 3.16, "mean_of_the_atoms_that_hold_it": {"Cl": -0.75, "O": -1.58}}, "the_slab's_gap_on_these_k_points_eV": 6.24}, "frozen_removal_energy": {"about": "The energy to take the kicked atoms far away with every atom frozen, theirs and the slab's, as single points on the r²SCAN structure. The slab and the free atoms are each neutral, and each the lowest that a few starting spins led to. The other methods start from r²SCAN's electronic states, and only rVV10 has long-range dispersion. Nothing relaxes, so it's more than a desorption energy.", "eV": {"r²SCAN": 19.41, "r²SCAN+rVV10": 19.55, "PBEsol": 19.72, "RPBE": 17.95, "HSE06": 19.46}, "the_methods": "agree that it costs energy", "spread_eV": 1.77, "spread_%_of_r²SCAN's": 9.1, "moments_in_r²SCAN_μB": {"free Si": 2, "the slab that is left": 4.0}}, "trials_in_r²SCAN": [{"kick_eV": 17.3, "outcome": "the Si turned back", "after_fs": 219, "steps_calculated": 167, "highest_rise_of_its_centre_with_any_ligands_still_near_it_Å": 2.57, "gained_by_changes_of_spin_state_eV": 0.07, "drift_of_the_total_energy_%_of_the_kick": 2.1}, {"kick_eV": 18.25, "outcome": "SiO and HCl come clear together, and count as leaving, but are parting, and the SiO alone may be too slow", "after_fs": 494, "steps_calculated": 522, "highest_rise_of_its_centre_with_any_ligands_still_near_it_Å": 5.49, "binding_that_remains_eV": 0.08, "spare_eV": 0.18, "gained_by_changes_of_spin_state_eV": 0.08, "drift_of_the_total_energy_%_of_the_kick": 8.2}, {"kick_eV": 19.25, "outcome": "Si(OH), with Cl behind it, leaves", "after_fs": 163, "steps_calculated": 131, "highest_rise_of_its_centre_with_any_ligands_still_near_it_Å": 4.75, "kinetic_energy_along_the_normal_eV": 0.94, "binding_that_remains_eV": 0.17, "spare_eV": 0.63, "gained_by_changes_of_spin_state_eV": 0.09, "drift_of_the_total_energy_%_of_the_kick": 1.8}, {"kick_eV": 21.21, "outcome": "Si(OH) leaves", "after_fs": 112, "steps_calculated": 92, "highest_rise_of_its_centre_with_any_ligands_still_near_it_Å": 4.97, "kinetic_energy_along_the_normal_eV": 2.93, "binding_that_remains_eV": 0.8, "spare_eV": 2.07, "gained_by_changes_of_spin_state_eV": 0.11, "drift_of_the_total_energy_%_of_the_kick": 0.4}, {"kick_eV": 27.47, "outcome": "Si(OH) leaves", "after_fs": 84, "steps_calculated": 83, "highest_rise_of_its_centre_with_any_ligands_still_near_it_Å": 5.33, "kinetic_energy_along_the_normal_eV": 7.72, "binding_that_remains_eV": 0.35, "spare_eV": 7.31, "gained_by_changes_of_spin_state_eV": 0.02, "drift_of_the_total_energy_%_of_the_kick": 0.3}], "the_slowest_flight_that_left": {"about": "In r²SCAN, after the kick of 18.25 eV. The rise, the kinetic energy and the pull are along the normal, for the centre of mass of the kicked atoms with any ligands that hung on them, less any that have broken away. Their moment is that within the PAW spheres, which hold only part of it.", "columns": ["fs", "rise_Å", "kinetic_energy_eV", "the_cell's_potential_energy_eV", "pull_back_eV_per_Å", "moment_μB"], "rows": [[15.38, 0.53, 3.65, 8.91, 3.07, 0.37], [33.15, 1.01, 2.62, 12.58, 1.79, 0.48], [55.37, 1.52, 1.85, 13.25, 1.63, 0.55], [68.39, 2.6, 1.13, 14.38, 1.61, 0.01], [69.8, 2.63, 1.08, 14.28, 1.55, 0.01], [90.35, 3.02, 0.6, 14.46, 1.1, 0.0], [130.52, 3.5, 0.16, 14.65, 0.95, 0.0], [357.22, 4.36, 0.12, 14.24, 0.33, 0.14], [385.04, 4.5, 0.11, 13.52, -0.34, 0.0], [447.48, 5.0, 0.47, 13.49, -0.1, 0.0]], "hardest_pull_eV_per_Å": 6.77, "at_a_rise_of_Å": 0.26, "as_SiO(ClH)_comes_clear": {"angle_from_the_normal_deg": 30, "kinetic_energy_of_its_sideways_motion_eV": 0.15, "kinetic_energy_of_its_rotation_and_vibration_eV": 2.79, "kinetic_energy_of_the_slab_eV": 2.14, "largest_move_of_an_atom_of_the_slab_Å": 1.95}}, "tests_of_the_method": {"The frozen removal energy in r²SCAN on a shifted 2×2 mesh": {"eV": 19.41, "difference_eV": 0.0, "difference_%": 0.0}}, "structure": {"about": "In Å, with atoms counted from 0.", "cell": [[12.878, 0.0, 0.0], [-6.439, 11.153, 0.0], [0.0, 0.0, 24.1]], "symbols": ["Si", "Si", "Si", "Si", "Si", "Si", "Si", "O", "O", "O", "O", "O", "O", "O", "O", "O", "O", "O", "O", "O", "O", "Si", "Si", "Si", "Si", "Si", "Si", "Si", "O", "O", "O", "O", "O", "O", "O", "O", "O", "O", "O", "O", "O", "O", "H", "H", "H", "H", "H", "H", "H", "H", "H", "H", "H", "H", "H", "H", "O", "O", "O", "O", "O", "O", "O", "O", "O", "O", "O", "O", "O", "O", "Si", "Si", "Si", "Si", "Si", "Si", "Si", "O", "O", "O", "O", "O", "O", "O", "O", "O", "O", "O", "O", "O", "O", "Si", "Si", "Si", "Si", "Si", "Si", "Si", "O", "O", "O", "O", "O", "O", "O", "O", "O", "O", "O", "O", "O", "O", "Si", "Si", "Si", "Si", "Si", "Si", "Si", "O", "O", "O", "O", "H", "H", "H", "O", "O", "O", "O", "O", "H", "Cl", "Cl", "Cl", "H", "H", "H", "H", "H", "Cl", "Cl"], "positions": [[-0.493, 2.562, 3.098], [-1.413, 7.342, 3.098], [4.106, 0.968, 3.098], [3.186, 5.748, 3.098], [2.267, 10.528, 3.098], [7.786, 4.155, 3.098], [6.866, 8.935, 3.098], [0.478, 3.7, 3.697], [-0.442, 8.48, 3.697], [5.077, 2.107, 3.697], [4.157, 6.887, 3.697], [9.677, 0.514, 3.697], [8.757, 5.293, 3.697], [-5.042, 10.073, 3.697], [-2.709, 11.097, 4.291], [2.81, 4.724, 4.291], [1.891, 9.504, 4.291], [7.41, 3.131, 4.291], [6.49, 7.911, 4.291], [-0.869, 1.538, 4.291], [-1.789, 6.317, 4.291], [-3.974, 10.299, 4.89], [1.545, 3.926, 4.89], [0.625, 8.706, 4.89], [6.144, 2.333, 4.89], [5.224, 7.113, 4.89], [10.744, 0.739, 4.89], [-3.054, 5.519, 4.89], [0.299, 1.628, 2.0], [-0.621, 6.408, 2.0], [4.898, 0.035, 2.0], [3.978, 4.815, 2.0], [3.058, 9.595, 2.0], [8.578, 3.222, 2.0], [7.658, 8.001, 2.0], [-1.658, 3.46, 2.441], [-2.578, 8.24, 2.441], [2.942, 1.867, 2.441], [2.022, 6.647, 2.441], [7.541, 0.274, 2.441], [6.621, 5.054, 2.441], [5.701, 9.833, 2.441], [0.004, 0.703, 2.009], [-0.916, 5.483, 2.009], [-1.836, 10.263, 2.009], [3.683, 3.89, 2.009], [2.764, 8.669, 2.009], [8.283, 2.296, 2.009], [7.363, 7.076, 2.009], [10.314, 3.192, 2.192], [-3.484, 7.972, 2.192], [2.035, 1.599, 2.192], [1.115, 6.379, 2.192], [6.634, 0.006, 2.192], [5.714, 4.786, 2.192], [4.794, 9.565, 2.192], [1.992, 2.511, 5.513], [1.073, 7.292, 5.518], [6.642, 0.93, 5.505], [5.692, 5.696, 5.495], [4.746, 10.472, 5.501], [10.288, 4.111, 5.523], [-3.465, 8.9, 5.499], [-4.678, 11.14, 6.081], [0.863, 4.77, 6.095], [-0.024, 9.558, 6.103], [5.448, 3.164, 6.08], [4.527, 7.949, 6.089], [10.085, 1.584, 6.105], [9.169, 6.372, 6.093], [1.734, 1.467, 6.721], [0.828, 6.252, 6.73], [-0.058, 11.048, 6.718], [5.409, 4.649, 6.692], [4.501, 9.435, 6.717], [10.035, 3.069, 6.733], [-3.731, 7.861, 6.708], [0.31, 1.699, 7.452], [-0.596, 6.455, 7.467], [4.935, 0.107, 7.393], [3.954, 4.847, 7.357], [3.084, 9.66, 7.464], [8.587, 3.261, 7.423], [7.692, 8.078, 7.357], [2.888, 1.672, 7.828], [1.991, 6.47, 7.834], [7.52, 0.123, 7.849], [6.541, 4.853, 7.824], [5.668, 9.655, 7.806], [-1.707, 3.29, 7.867], [-2.592, 8.078, 7.842], [-0.439, 2.594, 8.572], [-1.35, 7.364, 8.578], [4.18, 0.996, 8.51], [3.27, 5.76, 8.5], [2.339, 10.579, 8.57], [7.827, 4.18, 8.513], [6.97, 8.993, 8.478], [0.59, 3.69, 9.179], [-0.286, 8.416, 9.19], [5.181, 2.149, 9.032], [4.368, 6.803, 9.039], [9.819, 0.502, 9.182], [8.837, 5.317, 9.037], [-4.875, 10.106, 8.995], [3.767, 0.108, 9.782], [2.835, 4.86, 9.772], [1.841, 9.728, 9.85], [7.359, 3.331, 9.811], [6.558, 8.075, 9.74], [-0.899, 1.736, 9.862], [-1.877, 6.492, 9.835], [-3.931, 10.389, 10.292], [1.695, 3.882, 10.336], [0.803, 8.616, 10.366], [6.044, 2.565, 10.329], [5.325, 7.199, 10.283], [10.922, 0.631, 10.365], [-3.198, 5.731, 10.352], [1.619, 0.19, 11.298], [5.149, 3.551, 11.275], [4.431, 8.114, 11.304], [8.749, 6.651, 11.313], [0.663, -0.018, 11.276], [3.466, 7.967, 11.232], [7.796, 6.403, 11.339], [2.49, 2.599, 10.88], [1.795, 7.361, 10.68], [6.068, 5.985, 11.047], [5.406, 10.493, 10.671], [-3.32, 9.104, 11.0], [1.457, 6.631, 11.23], [-2.603, 4.133, 11.417], [0.803, 4.757, 11.97], [6.606, 0.988, 11.432], [4.212, 3.274, 11.351], [5.631, 5.126, 11.264], [-3.776, 8.264, 11.214], [2.076, 1.732, 11.152], [4.996, 9.686, 11.069], [-0.123, 9.015, 12.114], [10.025, 1.055, 12.13]], "held_atoms": [0, 1, 2, 3, 4, 5, 6, 7, 8, 9, 10, 11, 12, 13, 14, 15, 16, 17, 18, 19, 20, 21, 22, 23, 24, 25, 26, 27, 28, 29, 30, 31, 32, 33, 34, 35, 36, 37, 38, 39, 40, 41, 42, 43, 44, 45, 46, 47, 48, 49, 50, 51, 52, 53, 54, 55], "kicked_atoms": [118], "direction_of_the_kick": [0, 0, 1], "moves_of_over_0.2_Å_by_the_end_of_the_trial_at_18.25_eV": {"Si 70": [0.2, 0.08, 0.05], "O 77": [0.26, 0.28, -0.03], "O 80": [0.14, 0.04, 0.16], "O 81": [-0.18, -0.14, -0.21], "O 83": [-0.13, 0.27, -0.18], "O 84": [0.09, 0.08, 0.19], "O 85": [-0.09, -0.22, 0.15], "O 87": [0.16, 0.22, -0.11], "O 88": [-0.23, 0.04, 0.06], "O 90": [-0.14, -0.16, 0.08], "Si 91": [0.01, -0.22, 0.0], "Si 92": [-0.38, -0.53, 0.01], "Si 94": [-0.1, -0.17, 0.15], "Si 95": [-0.23, -0.36, -0.09], "Si 97": [-0.21, 0.02, -0.01], "O 98": [-0.23, -0.51, 0.53], "O 99": [-0.53, -0.94, 0.55], "O 100": [0.1, -0.33, 0.32], "O 101": [-0.33, -0.21, 0.53], "O 102": [-0.32, -0.69, 0.32], "O 103": [-0.06, 0.36, -0.12], "O 104": [-0.29, -0.06, 0.24], "O 105": [-0.09, -0.28, -0.02], "O 106": [-0.17, -0.43, -0.12], "O 107": [-0.57, -0.64, -0.59], "O 108": [-0.14, 0.25, -0.11], "O 109": [-0.24, -0.14, -0.2], "O 110": [-0.09, -0.77, -0.71], "O 111": [-0.73, -0.95, -0.66], "Si 112": [-0.18, -0.03, 0.11], "Si 113": [-0.07, -0.23, 0.24], "Si 114": [-0.44, -0.19, 0.04], "Si 116": [-0.09, 0.05, 0.2], "Si 117": [-0.21, 0.01, -0.17], "Si 118": [0.81, 3.37, 4.6], "O 120": [-0.11, 0.21, -0.12], "O 121": [0.04, 0.27, 0.09], "O 122": [1.98, 1.24, 4.34], "H 123": [0.0, 0.22, 0.2], "H 124": [0.06, 0.26, 0.37], "H 125": [5.34, 3.35, 5.93], "O 126": [0.06, 0.01, 0.5], "O 127": [-0.3, 0.15, 0.45], "O 128": [0.02, 0.27, 0.34], "O 129": [-0.41, 0.5, 0.72], "O 130": [-0.42, -0.03, 0.32], "H 131": [-0.22, 0.09, 0.41], "Cl 132": [1.87, 4.63, 6.7], "Cl 134": [0.32, 0.73, 0.5], "H 135": [-0.02, 0.13, 0.15], "H 136": [0.0, 0.29, 0.35], "H 137": [0.03, -0.07, -0.27], "H 138": [0.14, -0.05, 0.35], "H 139": [-0.2, 0.35, 0.43], "Cl 140": [-0.33, 0.78, -0.4], "Cl 141": [0.06, 1.39, -1.37]}}, "run_times": ["r²SCAN relaxation in VASP (142 atoms): 971 s on 32 vCPUs (Intel Xeon).", "single point in VASP (r²SCAN), 9 runs (138 to 142 atoms): 82 to 1,625 s each on 32 vCPUs (AMD EPYC, Intel Xeon).", "single points of a free atom or molecule in VASP, in several spin states (r²SCAN), 6 runs (1 to 4 atoms): 33 to 163 s each on 16 vCPUs (AMD EPYC, Intel Xeon).", "a leg of a r²SCAN trajectory in VASP, 34 runs (142 atoms): 1,465 to 5,648 s each on 32 vCPUs (AMD EPYC, Intel Xeon).", "single points in VASP (r²SCAN, r²SCAN+rVV10, PBEsol, RPBE), 2 runs (141 to 142 atoms): 123 to 392 s each on 32 vCPUs (Intel Xeon).", "single points of a free atom or molecule in VASP, in several spin states (r²SCAN, r²SCAN+rVV10, PBEsol, RPBE) (1 atoms): 51 s on 16 vCPUs (AMD EPYC).", "r²SCAN single point in VASP, with Bader's charges by critic2 (142 atoms): 166 s on 32 vCPUs (Intel Xeon).", "single points in VASP (r²SCAN, HSE06), 2 runs (141 to 142 atoms): 592 to 1,351 s each on 32 vCPUs (AMD EPYC).", "single points of a free atom or molecule in VASP, in several spin states (r²SCAN, HSE06) (1 atoms): 46 s on 16 vCPUs (AMD EPYC)."]}